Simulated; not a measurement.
{"formula": "Rb3Sc2Cl9", "space_group": "R-3c", "property": "electric field gradients and quadrupole couplings", "method": {"name": "r²SCAN+rVV10", "program": "dft", "known_error": "In our tests on 74 crystals, 83 quadrupole couplings of various elements lay typically 10% from the measured ones, and within 25% four times in five, though small ones can be far off."}, "notes": ["The gradients are for atoms at rest. Vzz is the tensor's principal value of largest size. A coupling is the size of eQVzz/h, for the isotope's tabulated quadrupole moment Q (Stone, IAEA, INDC(NDS)-0833, 2021). A site's number counts its element's sites in the structure's order.", "The remaining notes are on the crystal's structure and ground state.", "The gap of a halide in r²SCAN+rVV10 is typically 25 to 35% too narrow, by our tests."], "caution": "Some of these results are doubtful; see the notes after them.", "values": {"sites": {"Rb": {"Vzz_1e21_V_per_m2": -0.66, "asymmetry": 0.89, "isotope": "87Rb", "quadrupole_coupling_size_MHz": 2.13, "highest_NQR_line_MHz": 1.19}, "Sc": {"Vzz_1e21_V_per_m2": 1.13, "asymmetry": 0.0, "isotope": "45Sc", "quadrupole_coupling_size_MHz": 6.04, "highest_NQR_line_MHz": 1.29}, "Cl1": {"Vzz_1e21_V_per_m2": -5.57, "asymmetry": 0.14, "Vzz_axis": "at right angles to c", "isotope": "35Cl", "quadrupole_coupling_size_MHz": 11.0, "highest_NQR_line_MHz": 5.51}, "Cl2": {"Vzz_1e21_V_per_m2": 4.03, "asymmetry": 0.49, "Vzz_axis": "towards a neighbouring Sc", "isotope": "35Cl", "quadrupole_coupling_size_MHz": 7.97, "highest_NQR_line_MHz": 4.14}}}, "structure": {"cell": {"a": 12.278, "c": 17.531}, "sites": [["Rb", "18e", 0.3388, 0, 0.25], ["Sc", "12c", 0, 0, 0.1509], ["Cl", "18e", 0.8431, 0, 0.25], ["Cl", "36f", 0.005, 0.1746, 0.4131]], "relaxed_in": "r²SCAN+rVV10", "starting_structure": "a calculated one from the Materials Cloud three-dimensional crystals database, as copied in the data set Massive Atomic Diversity"}, "ground_state": {"method": "r²SCAN+rVV10", "program": "dft", "energy_above_hull_meV_per_atom": 0, "magnetic_order": "none"}, "notes_on_the_results": {"notes": ["By Löwdin's projections, Cl1's p orbital along the axis of Vzz holds 1.92 electrons, and the two across it 1.82 each on average; Cl2's p orbital along the axis of Vzz holds 1.79 electrons, and the two across it 1.89 each on average. These counts move charge from anions to cations, so they compare only between sites with like neighbours, and to about 0.03 electron. In our tests an imbalance of under 0.2 electron followed the gradient poorly.", "Where the asymmetry is near 1, Vzz's sign and axis say little."]}, "run_times": {"this_property": ["r²SCAN+rVV10 single point with electric field gradients (28 atoms, 54 k-points): 13 s on 16 vCPUs (AMD EPYC).", "r²SCAN+rVV10 single point (28 atoms, 54 k-points): 15 s on 16 vCPUs (AMD EPYC).", "Together these used 7.5 vCPU-minutes."]}}